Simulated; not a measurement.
{"formula": "CaY2Sn9", "space_group": "P4/mmm", "property": "electric field gradients and quadrupole couplings", "method": {"name": "r²SCAN", "program": "dft", "known_error": "In our tests on 74 crystals, 83 quadrupole couplings of various elements lay typically 10% from the measured ones, and within 25% four times in five, though small ones can be far off."}, "notes": ["The gradients are for atoms at rest. Vzz is the tensor's principal value of largest size. A coupling is the size of eQVzz/h, for the isotope's tabulated quadrupole moment Q (Stone, IAEA, INDC(NDS)-0833, 2021). A site's number counts its element's sites in the structure's order.", "Spin–orbit coupling is left out, which can move the gradients at and beside Sn. In our tests it moved some heavy elements' by next to nothing, and Bi's in Bi₂Se₃ by over half.", "The remaining notes are on the crystal's structure and ground state.", "r²SCAN puts grey tin, the reference for Sn, about 0.1 eV per atom too far below white tin, the metal (against the real difference in Mehl et al., arXiv:2010.07168). So a metal's formation energy can be about 0.1 eV too high for each Sn atom, as our fit to measured intermetallics also finds, with a wide scatter. That changes its energy above the hull only where elemental Sn is a competing phase."], "caution": "Some of these results are doubtful; see the notes after them.", "values": {"sites": {"Ca": {"Vzz_1e21_V_per_m2": 0.36, "asymmetry": 0.0, "Vzz_axis": "along c", "isotope": "43Ca", "quadrupole_coupling_size_MHz": 0.352, "highest_NQR_line_MHz": 0.075}, "Y": {"Vzz_1e21_V_per_m2": -0.5, "asymmetry": 0.0}, "Sn1": {"Vzz_1e21_V_per_m2": 14.2, "asymmetry": 0.0}, "Sn2": {"Vzz_1e21_V_per_m2": 16.5, "asymmetry": 0.01}, "Sn3": {"Vzz_1e21_V_per_m2": 16.1, "asymmetry": 0.0}, "Sn4": {"Vzz_1e21_V_per_m2": 14.6, "asymmetry": 0.03}}}, "structure": {"cell": {"a": 4.706, "c": 14.156}, "sites": [["Ca", "1a", 0, 0, 0], ["Y", "2g", 0, 0, 0.3358], ["Sn", "1c", 0.5, 0.5, 0], ["Sn", "2e", 0, 0.5, 0.5], ["Sn", "2h", 0.5, 0.5, 0.3335], ["Sn", "4i", 0, 0.5, 0.1683]], "relaxed_in": "r²SCAN", "starting_structure": "a calculated one from the Alexandria database"}, "ground_state": {"method": "r²SCAN", "program": "dft", "energy_above_hull_meV_per_atom": 68, "magnetic_order": "none"}, "notes_on_the_results": {"notes": ["At Y, Sn1, Sn2, Sn3 and Sn4, a coarser mesh of k-points may change the gradient by up to a quarter, or by 0.04 × 10²¹ V/m² where it is small."]}, "run_times": {"this_property": ["r²SCAN single point with electric field gradients (12 atoms, 588 k-points): 11 s on 16 vCPUs (AMD EPYC).", "r²SCAN single point with electric field gradients (12 atoms, 288 k-points): 32 s on 4 vCPUs (Intel Xeon).", "Together these used 5.1 vCPU-minutes."]}}